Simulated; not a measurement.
{"formula": "Ta2Si2O8(SO4)", "space_group": "Cc", "property": "elastic stiffness", "method": {"name": "r²SCAN, from the stresses under strains of about 1% with the atoms relaxed, at 0 K", "program": "dft", "known_error": "In our tests of r²SCAN on semiconductors and insulators without moments, the bulk modulus was typically 6% from the measured one (167 crystals), and the shear modulus 4%, mostly too high (57)."}, "notes": ["The constants are the independent ones, in Voigt's notation, with x along a and y in the plane of a and b.", "The first three moduli are a polycrystal's, as Hill's means of Reuss's and Voigt's bounds, and they give the sound speeds and the Debye temperature. The hydrostatic bulk modulus is a single crystal's, in the limit of zero pressure. The minimum conductivity is Cahill's estimate of what vibrations alone would carry in the same solid fully disordered, at high temperature, and isn't the crystal's.", "An elastically stable crystal can still have unstable vibrations.", "The values leave out spin–orbit coupling.", "The remaining notes are on the crystal's structure and ground state.", "In a wide-gap oxide of Ti, V, Nb, Ta, Mo or W, the gap in r²SCAN is typically 0 to 15% below the measured edge of absorption, by our tests.", "With spin–orbit coupling a gap in r²SCAN is usually too narrow, so it needn't be nearer the real one than the gap without."], "caution": "Some of these results are doubtful; see the notes after them.", "values": {"bulk_modulus_GPa": 79.7, "shear_modulus_GPa": 40.9, "young_modulus_GPa": 105, "poisson_ratio": 0.28, "elastically_stable": true, "elastic_constants_GPa": {"C11": 198, "C12": 92.3, "C13": 64.5, "C22": 194, "C23": 62.2, "C33": 62.9, "C44": 48.9, "C55": 49.9, "C66": 55.5, "C15": -3.0, "C25": -16.5, "C35": -11.5, "C46": -12.4}, "density_g_per_cm3": 4.26, "hydrostatic_bulk_modulus_GPa": 60.2, "bulk_modulus_bounds_GPa": [60.2, 99.2], "shear_modulus_bounds_GPa": [35.2, 46.6], "universal_anisotropy_index": 2.3, "bulk_over_shear_modulus": 1.95, "young_moduli_along_x_y_z_GPa": [124, 125, 33.9], "linear_compressibilities_along_x_y_z_per_TPa": [-0.53, 0.35, 16.8], "longitudinal_sound_speed_km_per_s": 5.61, "transverse_sound_speed_km_per_s": 3.1, "mean_sound_speed_km_per_s": 3.45, "debye_temperature_K": 419, "minimum_lattice_thermal_conductivity_W_per_m_K": 1.1}, "structure": {"cell": {"a": 15.295, "b": 8.789, "c": 9.108, "beta": 125.2}, "sites": [["Ta", "4a", 0, 0.2338, 0], ["Ta", "4a", 0.2235, 0.2521, 0.661], ["Si", "4a", 0.1112, 0.0331, 0.8299], ["Si", "4a", 0.2488, 0.3907, 0.3332], ["S", "4a", 0.4671, 0.1056, 0.8317], ["O", "4a", 0.0338, 0.1404, 0.8558], ["O", "4a", 0.0303, 0.0684, 0.1513], ["O", "4a", 0.0641, 0.3307, 0.4928], ["O", "4a", 0.137, 0.326, 0.1612], ["O", "4a", 0.1807, 0.0779, 0.4996], ["O", "4a", 0.183, 0.139, 0.795], ["O", "4a", 0.2527, 0.3625, 0.5123], ["O", "4a", 0.2539, 0.4286, 0.8042], ["O", "4a", 0.3489, 0.3037, 0.3547], ["O", "4a", 0.3766, 0.1807, 0.8228], ["O", "4a", 0.4591, 0.0581, 0.3514], ["O", "4a", 0.4605, 0.1338, 0.6683]], "relaxed_in": "r²SCAN", "starting_structure": "a calculated one from the Materials Project"}, "ground_state": {"method": "r²SCAN", "program": "dft", "energy_above_hull_meV_per_atom": 0, "magnetic_order": "none"}, "notes_on_the_results": {"notes": ["The crystal is so anisotropic that its polycrystal's bulk modulus, and what follows from that, is only a rough guide."]}, "run_times": {"this_property": ["r²SCAN relaxation in a fixed cell for the elastic constants, 9 runs (34 atoms, 48 k-points): from 27 s (2 steps) to 1.9 min (10 steps) on 16 vCPUs (AMD EPYC), summing to 10 min."]}}